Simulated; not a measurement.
{"film": "amorphous In–Al–Zn oxide (In:Al:Zn = 3:1:2)", "defect": "a proton", "series": "Protons in whole cells of amorphous oxides, from film to film", "method": "Plane-wave PAW DFT in our DFT code, at the one k-point (¼, ¼, ¼) and at the film's own fixed lattice. r²SCAN found the structures, with the middle of a smooth cutoff at 330 eV in the searches and then at 540 eV. HSE06, DD-PBE0 and HISS are single points at those structures, at 510 eV. DD-PBE0 has 1/ε∞ = 0.274 of exact exchange, by the film's calculated ε∞, and HISS is a double range-separated hybrid. An even number of electrons was relaxed without spin, and then tested for a lower magnetic state in r²SCAN, but not in the hybrids. \"HSE06, relaxed\" has each structure converged again in HSE06. The search alone was at the k-point (½, ½, ½). A site is named by the metals about its O in the perfect film. The proton was relaxed from three starts on every O, and from more on the lower ones, with no anneal of the film. The hydride was relaxed in holes throughout the cell, and again about the lowest. A minimum or a hop wasn't kept if its atoms that move over 0.5 Å are 20 or more, and form a chain across the cell, and so join their own images. A glass can relax for good when it's disturbed. So at low or limiting minima the defect was undone and the film relaxed, and any gain of over 0.05 eV was added back there, and at each minimum that is nearer to that film than to the first. That test can miss a gain, so a low site may still owe some of its depth to one. It can also find a gain that a form hadn't taken, which puts that form too high. At −1, H was also searched throughout the cell as a hydroxyl beside two electrons that metals trap, mostly by drawing two metals together as the O between them made way, or by making room for a lone pair on any Sn, Sb or Ge. That search was at (¼, ¼, ¼), and passed over any form whose undoing left the glass itself lower. Each such form has its own correction for images. It had no hops, so how fast it arises is unknown. Hops between those minima were then tried in rounds, the likeliest to carry the flow first, by nudged elastic bands or from guessed saddles, and each saddle was converged and relaxed down both sides. It gets the lesser of their gains, and lies no lower than either. A converged elastic band also joins its own ends, at its top, and a low one that failed to was run longer, with twice the images. A band can step over a narrow saddle or a gain, or pass through a minimum or a hop that spans the cell, and so may join its ends too low. The search paired only minima whose O lie within 3.5 Å in the perfect film, and tried at most two hops between two O. But the film can shift two O together, so a last stage also allowed pairs whose O lie further apart, and any hop that was guessed to be low. It tried those that were likely to lower the way across, in up to six rounds. The long-range barrier is the top of the lowest way that was found from a site to its own periodic image, over the cell's lowest site, without the zero-point energy. The diffusivity D is that of one defect in equilibrium on the whole periodic network, as the mean of three axes. The search aims at the lowest way in any direction, so D is often that of one channel, which repeats from cell to cell. Rates are from harmonic transition-state theory with quantum modes and no thermal expansion, times Skodje and Truhlar's tunnelling factor for a parabolic barrier. A prefactor is one saddle's rate divided by exp(−barrier/kT), so it includes the zero-point energy, which the barrier leaves out. Every method's rate has r²SCAN's prefactor, in which any other mode within 15 cm⁻¹ of zero counts as 15. The modes are the whole cell's, at the search's settings. A site's share of the time includes its vibrations' free energy, and a rate from the lowest site counts only for that site's share. Only the sites and saddles that matter most were converged at 540 eV, and have their own hybrids and modes. The rest keep the search's energies, moved as those moved on average, though a hybrid can reorder them by a few tenths of an eV. A step's free energy is never taken as lower than that of either end. Where unconverged minima more than halved D in that way, the weightiest were converged too. A missed hop would make D too low, and a missed deeper site too high. A real film also has rarer and deeper sites than one cell, and other defects that trap, so fewer defects should move more slowly there. A formation energy has the Fermi level at the same method's conduction edge, with the atoms at rest, counts O from ½O₂ and H from ½H₂, and has Kumagai and Oba's correction for a charge's images, as the mean over the cell's converged structures at that charge. The level is the Fermi level at which the lowest forms that were found at the two charges tie, wherever they lie in the cell. It's counted from that edge, so one in the gap is negative. D at the edge is for the Fermi level at the conduction edge, if the proton freely becomes the cell's lowest hydride or, where that was searched, its lowest hydroxyl beside two trapped electrons, which are assumed not to move. It counts H's own three modes in each. A hydride can in fact hop, which may raise it by several decades where the (+1/−1) level is in the gap, while a lower form at −1 would lower it. A metal counts as bonded to O and to H within 2.65 and 2.45 Å for In, 2.35 and 2.2 Å for Al and 2.5 and 2.25 Å for Zn. A bond to O is broken or made if it passes that by 0.15 Å on both sides.", "film's_making": "The film is modelled by 6 cubic and periodic cells of 154 atoms, with no surface and no hydrogen of their own. They're fully oxidised (In at +3, Al at +3, Zn at +2), so no cation dopes them, and they have no carriers. A learned potential cooled each from a melt, at 30 K/ps from 1,900 to 700 K, at no pressure. Its cations began mixed at random, and cells so small can't show whether they would separate. r²SCAN relaxed the cells to zero pressure, though a cube keeps a shear stress, mostly of 1 to 2 GPa, and aged them: it put a vacancy (neutral, and +2) or a proton at each O, or a hydride beside each metal atom, relaxed, undid that and relaxed again, and kept forms that were over 0.04 eV lower with no O–O or metal–metal bond. A wider search can still find lower ones. A sputtered or ALD film isn't made so, and its structure may differ.", "known_errors": "The following tests are of the same methods in amorphous In–Ga–Zn oxides, and not in this film. In six cells of different compositions, r²SCAN's search went on with more starts at every O and about 70% more hops, but within its limits on which minima it pairs. That moved the barrier by at most 0.04 eV (3%), and D at 300 °C by at most 0.4 of a decade. An anneal by a learned potential, of 32 ps at up to 900 K, then led to a deeper site in two, by 0.12 and 0.18 eV (9 and 15% of the barrier, and about a decade in D), or in all six, by up to 0.5, if changes that span the cell count. In 14 cells the lowest site and the two weightiest saddles were converged again in a cell eight times as large, in r²SCAN at the lower cutoff and with no new search. The heights of 27 saddles moved by 0.12 eV (root mean square; 9% of the mean barrier), and by up to 0.3, while 1 didn't converge. None of those cells was of lowered density. Some of a site's depth in a hybrid may be a gain of the film's that r²SCAN lacks. The remaining tests were of single hops in such films. At the full cutoff and with opposite finite differences, 12 hops' r²SCAN prefactors moved by 0.08 of a decade (root mean square; 20%), but the harmonic approximation itself wasn't tested. At the same structures, 31 r²SCAN barriers differed in VASP by 0.05 eV (root mean square; 6%). Against the RPA at the same structures, 36 barriers of defects with H were on average 12% lower in r²SCAN, and 7 to 8% in HSE06 and DD-PBE0, while HISS's scattered by 12%. For 24 of bare vacancies, the root mean square difference was 5% in HSE06 and DD-PBE0, 10% in r²SCAN and 14% in HISS.", "lab_check": "Nothing that this method gives for defects in this film has been checked against measurements. Against six measured amorphous oxides with Sn or Mg, HSE06's gaps were on average 31% too narrow, and HISS's and DD-PBE0's 12 and 15% off (root mean squares). What follows is of the same method in oxides of In, Ga and Zn alone. For H⁺ in crystalline In₂O₃, HSE06's diffusivity at 450 °C was 6 times the measured one, within our bar of 30 times, but its activation energy was 44% (0.21 eV) too high, which misses our bar of 25%. In amorphous InGaZnO₄, HSE06's diffusivity (a geometric mean of eight cells) was off from four measured ones by a factor of 12 (from the logarithms' root mean square), within the bar of 30, being about 12 times too low at 100 °C and 19 times too high at 400. Its activation energy was 54% (0.44 eV) over the slope through those four, which misses the bar of 25%, and the other methods' were 46 to 68% over. The search was widened after the first comparison, in which HSE06 had a factor of 14 and 61%. The four are from one study, by way of a later paper's figure, of films rich in H whose ratio we took to be 1:1:1, and don't lie on one line: deuterium's slope up to 200 °C is 0.89 eV, and H's from 300 °C is 1.29. In crystalline ZnO, where we set no bar as measured slopes disagree, HSE06's diffusivity at 300 °C was about 85 times two measured ones, which traps may lower. Models of films' anneals and transistors' drift that were built on like calculations have missed their tests against measurements.", "cell": {"name": "cell 6", "atoms": "In33 Al11 Zn22 O88", "side_Å": 12.41, "film's_density_g/cm³": 5.88, "defects_per_cm³": "5e+20"}, "search": "399 relaxations and 365 tried hops (5 of them in the last stage) gave 347 minima and 284 saddles that were kept. Of those, 7 sites and 10 tops were converged at 540 eV and kept, which in r²SCAN at 300 °C have 87% of the defect's time and 74% of the resistance. The main ones are given.", "lowest_sites": [{"site": "O 84 (In2AlZn)", "hydrogen": [{"nearest_O_Å": 1.009, "next_O_Å": 1.56, "between_those_O_Å": 2.55, "nearest_O's_metals": "Al at 1.97 Å (5 O), Zn at 2.05 Å (4 O), In at 2.25 Å (5 O)", "Bader_charge_e": 0.63}], "film's_change": {"furthest_move": "In by 0.64 Å", "move_over_0.5_Å": "1 In", "bonds_broken": "2 In–O", "bonds_made": "1 In–O"}, "over_the_lowest_eV": {"r²SCAN": 0.0, "HSE06": 0.03, "DD-PBE0": 0.04, "HISS": 0.02, "HSE06, relaxed": 0.05}, "share_of_the_defect's_time_in_r²SCAN": {"100 °C": "49%", "400 °C": "34%"}}, {"site": "O 77 (In2Zn)", "hydrogen": [{"nearest_O_Å": 1.011, "next_O_Å": 1.5, "between_those_O_Å": 2.51, "nearest_O's_metals": "Zn at 2.12 Å (5 O), In at 2.13 Å (6 O), In at 2.27 Å (6 O)", "Bader_charge_e": 0.62}], "film's_change": {"furthest_move": "Zn by 0.73 Å", "move_over_0.5_Å": "1 Zn", "bonds_broken": "1 Zn–O", "bonds_made": "1 Zn–O"}, "over_the_lowest_eV": {"r²SCAN": 0.0, "HSE06": 0.04, "DD-PBE0": 0.05, "HISS": 0.07, "HSE06, relaxed": 0.07}, "share_of_the_defect's_time_in_r²SCAN": {"100 °C": "21%", "400 °C": "15%"}}, {"site": "O 115 (InZn3)", "hydrogen": [{"nearest_O_Å": 0.982, "next_O_Å": 1.94, "between_those_O_Å": 2.81, "nearest_O's_metals": "Zn at 2.02 Å (4 O), Zn at 2.12 Å (4 O), Zn at 2.27 Å (5 O)", "Bader_charge_e": 0.61}], "film's_change": {"furthest_move": "O by 1.51 Å", "move_over_0.5_Å": "10 O, 3 In, 4 Zn and 1 Al", "bonds_broken": "7 In–O and 4 Zn–O", "bonds_made": "6 In–O, 2 Al–O and 6 Zn–O"}, "over_the_lowest_eV": {"r²SCAN": 0.03, "HSE06": 0.0, "DD-PBE0": 0.0, "HISS": 0.0, "HSE06, relaxed": 0.0}, "share_of_the_defect's_time_in_r²SCAN": {"100 °C": "1%", "400 °C": "2%"}}], "lowest_way_across_in_r²SCAN": {"steps": 15, "sites": "O 124 (In3), O 123 (In3Zn), O 82 (InAlZn), O 77 (In2Zn), O 115 (InZn3), O 143 (In2Al), O 107 (In3), O 140 (In2Al), O 124 (In3)"}, "limiting_steps": [{"step": "the proton turns on its O", "top": "a saddle", "sites": ["In3"], "H_moves_Å": 2.36, "film's_change": {"furthest_move": "O by 0.45 Å"}, "hydrogen": [{"nearest_O_Å": 0.96, "next_O_Å": 2.2, "between_those_O_Å": 2.84, "nearest_O's_metals": "In at 2.09 Å (5 O), In at 2.13 Å (5 O)", "Bader_charge_e": 0.55}], "atoms_within_3.5_Å_of_the_moving_H_xyz": "H 0.00 0.00 0.00; O -0.66 -0.69 0.10; O -0.45 1.96 -0.88; In 0.43 1.99 1.05; In -0.82 -1.20 -1.92; O 2.08 1.34 -0.22; O 1.26 -0.86 -1.96; Al 2.64 -0.12 -1.13; In -2.06 -1.20 1.63; O -0.60 -0.85 3.04; Zn 1.16 2.67 -1.66; O 0.98 -3.25 0.41; O -1.28 2.28 2.25", "imaginary_wavenumber_cm⁻¹": 562, "over_the_lowest_site_eV": {"r²SCAN": 1.06, "HSE06": 1.04, "DD-PBE0": 1.04, "HISS": 0.97, "HSE06, relaxed": 1.06}, "prefactor_from_r²SCAN's_lowest_site_THz": {"100 °C": 5.7, "200 °C": 6.5, "300 °C": 7.3, "400 °C": 8.0}, "share_of_the_network's_resistance_in_r²SCAN": {"100 °C": "61%", "400 °C": "36%"}, "sets_the_barrier_in": ["r²SCAN"]}, {"step": "the proton moves to another O", "top": "a saddle", "sites": ["In2Zn2", "In2Zn2"], "H_moves_Å": 2.89, "film's_change": {"furthest_move": "O by 0.93 Å", "move_over_0.5_Å": "2 O and 2 In", "bonds_broken": "2 In–O", "bonds_made": "2 In–O and 1 Zn–O"}, "hydrogen": [{"nearest_O_Å": 1.15, "next_O_Å": 1.29, "between_those_O_Å": 2.39, "nearest_O's_metals": "In at 2.06 Å (5 O), In at 2.13 Å (5 O)", "Bader_charge_e": 0.62}], "atoms_within_3.5_Å_of_the_moving_H_xyz": "H 0.00 0.00 0.00; O -0.12 0.65 -0.94; O 0.61 -0.62 0.95; In 1.67 -0.24 -1.43; Zn 0.67 1.24 1.90; O -2.13 -1.09 0.31; Zn -2.24 0.82 0.59; O -1.31 0.71 2.36; In -0.89 -1.59 2.23; Zn 2.24 -1.66 1.20; In -1.11 1.82 -2.42; O 2.30 -2.13 -0.87; In -2.26 -1.51 -1.84; O -2.36 2.38 -0.54; O 0.17 3.09 1.58", "imaginary_wavenumber_cm⁻¹": 773, "over_the_lowest_site_eV": {"r²SCAN": 1.25, "HSE06": 1.36, "DD-PBE0": 1.39, "HISS": 1.5, "HSE06, relaxed": 1.39}, "prefactor_from_r²SCAN's_lowest_site_THz": {"100 °C": 420.0, "200 °C": 190.0, "300 °C": 120.0, "400 °C": 86.0}, "share_of_the_network's_resistance_in_r²SCAN": {"100 °C": "13%", "400 °C": "17%"}}, {"step": "the proton turns on its O", "top": "a saddle", "sites": ["In2Zn2"], "H_moves_Å": 2.42, "film's_change": {"furthest_move": "O by 0.44 Å"}, "hydrogen": [{"nearest_O_Å": 0.965, "next_O_Å": 2.04, "between_those_O_Å": 2.78, "nearest_O's_metals": "Zn at 1.93 Å (4 O), In at 2.14 Å (7 O), In at 2.60 Å (5 O)", "Bader_charge_e": 0.55}], "atoms_within_3.5_Å_of_the_moving_H_xyz": "H 0.00 0.00 0.00; O 0.19 -0.94 0.11; O -0.51 1.10 -1.64; Zn 0.19 1.75 1.46; O -1.70 0.92 1.47; In 1.07 -0.07 -2.18; Zn -2.21 0.95 -0.44; In -1.33 -1.50 1.50; Zn 1.99 -1.58 0.34; O -2.50 -0.96 -0.52; O 1.01 0.38 2.57; O 1.91 -1.92 -1.72; O 2.28 2.38 0.67; O 3.33 -0.17 0.55", "imaginary_wavenumber_cm⁻¹": 141, "over_the_lowest_site_eV": {"r²SCAN": 1.14, "HSE06": 1.25, "DD-PBE0": 1.27, "HISS": 1.35, "HSE06, relaxed": 1.28}, "prefactor_from_r²SCAN's_lowest_site_THz": {"100 °C": 9.0, "200 °C": 9.7, "300 °C": 10.0, "400 °C": 11.0}, "share_of_the_network's_resistance_in_r²SCAN": {"100 °C": "8%", "400 °C": "4%"}}, {"step": "the proton moves to another O", "top": "a saddle", "sites": ["In2Zn", "In2Al"], "H_moves_Å": 2.1, "film's_change": {"furthest_move": "In by 0.77 Å", "move_over_0.5_Å": "1 In", "bonds_broken": "1 In–O", "bonds_made": "1 In–O"}, "hydrogen": [{"nearest_O_Å": 1.134, "next_O_Å": 1.34, "between_those_O_Å": 2.4, "nearest_O's_metals": "Al at 1.80 Å (4 O), In at 2.21 Å (5 O), In at 2.46 Å (5 O)", "Bader_charge_e": 0.6}], "atoms_within_3.5_Å_of_the_moving_H_xyz": "H 0.00 0.00 0.00; O -0.81 0.78 0.14; O 1.13 -0.42 -0.59; Al 0.36 1.90 0.91; In -0.06 0.45 -2.18; O 1.09 1.09 2.30; O -0.31 -2.78 -0.14; Al -1.66 -2.21 0.84; O 1.57 2.42 -0.25; Zn 1.81 -2.28 -0.51; O -1.37 -1.36 2.41; In -3.01 0.86 0.34; In 2.94 0.83 -0.98; O -1.39 -1.02 -2.74; O -2.94 -1.35 -0.11; Zn -0.59 -2.66 -2.12", "imaginary_wavenumber_cm⁻¹": 749, "over_the_lowest_site_eV": {"r²SCAN": 0.97, "HSE06": 1.07, "DD-PBE0": 1.11, "HISS": 1.21, "HSE06, relaxed": 1.09}, "prefactor_from_r²SCAN's_lowest_site_THz": {"100 °C": 75.0, "200 °C": 36.0, "300 °C": 24.0, "400 °C": 18.0}, "share_of_the_network's_resistance_in_r²SCAN": {"100 °C": "0%", "400 °C": "1%"}, "sets_the_barrier_in": ["HISS"]}, {"step": "the proton moves to another O, with its O–H bond whole at the top", "top": "a saddle", "sites": ["In3", "In3Zn"], "H_moves_Å": 3.49, "film's_change": {"furthest_move": "In by 0.97 Å", "move_over_0.5_Å": "1 In, 5 O and 4 Zn", "bonds_broken": "2 In–O and 4 Zn–O", "bonds_made": "3 In–O and 4 Zn–O"}, "hydrogen": [{"nearest_O_Å": 1.008, "next_O_Å": 1.51, "between_those_O_Å": 2.52, "nearest_O's_metals": "In at 2.08 Å (4 O), In at 2.15 Å (5 O)", "Bader_charge_e": 0.59}], "atoms_within_3.5_Å_of_the_moving_H_xyz": "H 0.00 0.00 0.00; O 0.62 0.13 0.79; O -0.81 -0.26 -1.26; In 1.49 -1.68 0.27; In -0.94 1.93 -0.77; Zn -2.10 -1.04 -0.04; In -0.34 0.40 2.69; O -1.04 2.13 1.48; O -1.18 -2.33 1.31; O 2.91 -0.18 -0.56; Zn 2.31 1.68 -0.90; O -2.92 0.87 -0.05; O 0.86 2.67 -1.79; O 0.59 -3.27 -0.60; O 0.81 -1.32 3.14", "imaginary_wavenumber_cm⁻¹": 57, "over_the_lowest_site_eV": {"r²SCAN": 1.14, "HSE06": 1.11, "DD-PBE0": 1.11, "HISS": 1.09, "HSE06, relaxed": 1.13}, "prefactor_from_r²SCAN's_lowest_site_THz": {"100 °C": 0.84, "200 °C": 0.97, "300 °C": 1.0, "400 °C": 1.1}, "share_of_the_network's_resistance_in_r²SCAN": {"100 °C": "1%", "400 °C": "0%"}, "sets_the_barrier_in": ["HSE06", "DD-PBE0", "HSE06, relaxed"]}], "long-range_barrier_eV": {"r²SCAN": 1.06, "HSE06": 1.11, "DD-PBE0": 1.11, "HISS": 1.22, "HSE06, relaxed": 1.13}, "its_range_across_methods": {"eV": 0.15, "percent_of_their_mean": 13}, "that_barrier_plus_the_lowest_site's_formation_energy_eV": {"r²SCAN": 0.03, "HSE06": 0.16, "DD-PBE0": 0.53, "HISS": 0.55, "HSE06, relaxed": 0.19}, "level_(+1/−1)_between_the_lowest_forms,_with_H⁻_alone_at_−1,_from_the_conduction_edge_eV": {"r²SCAN": 0.97, "HSE06": 0.83, "DD-PBE0": 0.44, "HISS": 0.47, "HSE06, relaxed": 0.81}, "that_level_with_the_lower_of_H⁻_and_a_hydroxyl_beside_two_trapped_electrons_eV": {"r²SCAN": 0.66, "HSE06": 0.46, "DD-PBE0": 0.09, "HISS": 0.16, "HSE06, relaxed": 0.45}, "methods_agree_on_that_one's_sign": true, "note_on_it": "In r²SCAN it rests on a shallow trap, whose electrons the band may take in a larger cell.", "diffusivity": {"100 °C": {"log10_of_D_in_cm²/s": {"r²SCAN": -16.0, "HSE06": -15.5, "DD-PBE0": -15.4, "HISS": -16.4, "HSE06, relaxed": -15.5}, "range_in_decades": 1.1, "log10_of_D_at_the_edge": "the same", "proton's_over_deuteron's_in_r²SCAN": 1.4}, "200 °C": {"log10_of_D_in_cm²/s": {"r²SCAN": -12.9, "HSE06": -12.6, "DD-PBE0": -12.5, "HISS": -13.3, "HSE06, relaxed": -12.7}, "range_in_decades": 0.8, "log10_of_D_at_the_edge": "the same", "proton's_over_deuteron's_in_r²SCAN": 1.4}, "300 °C": {"log10_of_D_in_cm²/s": {"r²SCAN": -10.9, "HISS": -11.2, "HSE06, relaxed": -10.8}, "range_in_decades": 0.5, "log10_of_D_at_the_edge": "the same", "proton's_over_deuteron's_in_r²SCAN": 1.4}, "400 °C": {"log10_of_D_in_cm²/s": {"r²SCAN": -9.5, "HSE06": -9.4, "DD-PBE0": -9.4, "HISS": -9.8, "HSE06, relaxed": -9.5}, "range_in_decades": 0.4, "log10_of_D_at_the_edge": "the same", "proton's_over_deuteron's_in_r²SCAN": 1.4}}, "Arrhenius_fit_of_D": {"activation_energy_eV": {"r²SCAN": 1.08, "HSE06": 1.0, "DD-PBE0": 0.98, "HISS": 1.1, "HSE06, relaxed": 1.01}, "log10_of_D0_in_cm²/s": {"r²SCAN": -1.4, "HSE06": -1.9, "DD-PBE0": -2.1, "HISS": -1.5, "HSE06, relaxed": -1.9}}, "notes": ["The defect was undone at 45 minima of charge +1, and the film gained under 0.05 eV at each.", "At 1 of these sites and saddles the modes failed, or didn't suit a minimum or a saddle, so the others' stand in."], "run_times": ["rough r²SCAN relaxations of a search, in our DFT code, 51 runs (154 atoms): 31 to 252 s each on 4 vCPUs (AMD EPYC, Intel Xeon).", "rough r²SCAN searches for saddles, from guesses or nudged elastic bands, with their descents, in our DFT code, 361 runs (155 atoms): 68 to 3,385 s each on 4 vCPUs (AMD EPYC, Intel Xeon).", "rough r²SCAN nudged elastic bands with twice the images, and their saddles and descents, in our DFT code, 2 runs (155 atoms): 644 to 892 s each on 8 vCPUs (AMD EPYC, Intel Xeon).", "r²SCAN relaxation and single point, in our DFT code, 7 runs (155 atoms): 171 to 969 s each on 8 vCPUs (AMD EPYC, Intel Xeon).", "single points in HSE06, DD-PBE0, HISS, with the search for lower states, in our DFT code, 17 runs (155 atoms): 36 to 82 s each on one H100.", "HSE06 relaxation and single point, in our DFT code, 7 runs (155 atoms): 20 to 30 s each on one H100.", "the whole cell's rough r²SCAN force constants, by finite differences, in our DFT code, 7 runs (155 atoms): 1,684 to 5,580 s each on 16 vCPUs (AMD EPYC, Intel Xeon).", "the whole cell's rough r²SCAN force constants, by finite differences, in our DFT code, 10 runs (155 atoms): 111 to 186 s each on one H100.", "r²SCAN saddle search and single point, in our DFT code, 10 runs (155 atoms): 215 to 640 s each on 8 vCPUs (AMD EPYC, Intel Xeon).", "HSE06 saddle search and single point, in our DFT code, 10 runs (155 atoms): 26 to 48 s each on one H100.", "the molecule H₂ in each method, in our DFT code (2 atoms): 158 s on 8 vCPUs (AMD EPYC)."]}